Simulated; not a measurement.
{"material": "amorphous Si₅₉Zn₂₆B₁₅ oxide", "family": "silicate glasses and oxynitrides", "design": {"base": "Si", "second": "B", "second_percent": 15, "third": "Zn", "third_percent": 26, "fourth": null, "fourth_percent": 0, "nitrogen": 0}, "nominal_atomic_percent": {"B": 5.63, "O": 62.48, "Si": 22.14, "Zn": 9.76}, "method": "The learned potential PET-MAD-S 1.6 cooled 6 melts of about 102 atoms (starting temperature 4100 to 4400 K) at 110 to 120 K/ps, with its pressure corrected to DFT's, to 45% of their starting temperature, and then to 300 K in a few ps. r²SCAN+rVV10 then relaxed each glass's atoms and volume at 0 K. Springs kept the hot anions from pairing. So fast a quench leaves more disorder than a real glass has, and the composition may really crystallise or unmix. VASP then calculated the cells in r²SCAN+rVV10 at one k-point, without spin. A cell counts as relaxed if no force is over 0.15 eV/Å. A learned potential proposes how the ions follow a strain or a field, and directions in which it slides are pinned. That can leave one cell's modulus a fifth too high. The moduli are Voigt's averages, an upper bound. Neighbours are counted within 1.32 times the cation's usual distance to its three nearest anions, and their means are over the cations. The mean bond length averages each kind of bond's median. The formation energy is from the elements' crystals and molecules, whose runs had their own cutoff and k-meshes, with no correction. The electrons' responses are plain r²SCAN's. The spectrum is of independent electrons on a finer mesh, with the empty bands raised by HSE06's shift. Tauc's line is fitted where α is 30,000 to 200,000 per cm, and no gap is given where it ends well below the cells' lowest transitions. The index is at 633 nm, from ε∞ in a finite field, with that spectrum's dispersion.", "check_against_measurements": {"summary": "Against measurements on dense films and bulk glasses of oxides and oxynitrides, this method's mean error, and its root-mean-square error in a change, were: density 1% low and 5% (45 cases); Young's modulus 18% low and 21% (29 cases); index 1% high and 3% (34 cases); dielectric constant κ 3% low and 37% (76 cases); Tauc gap 13% low and 23% (31 cases, and 1 with no value). Over amorphous materials of all sorts, they were 1% high and 2% for 50 bond lengths, and 1% high and 13% for 53 coordination numbers. No formation energy or thermal conductivity was compared.", "properties": {"density": {"bar": "met", "least_change_taken_as_resolved": "12%"}, "Young's modulus": {"bar": "missed, with an error in a change of 21% (23% among films), against a bar of 11% and 64% for predicting no change", "least_change_taken_as_resolved": "26%"}, "refractive index": {"bar": "missed, with an error in a change of 4.1% among films, against a bar of 3.5% and 19% for predicting no change", "least_change_taken_as_resolved": "7%"}, "dielectric constant κ": {"bar": "missed, with an error in a change of 37% (45% among films), against a bar of 15% and 90% for predicting no change", "least_change_taken_as_resolved": "45%"}, "Tauc gap": {"bar": "missed, with an error in a change of 23%, against a bar of 9% and 39% for predicting no change", "least_change_taken_as_resolved": "26%"}, "mean bond length": {"bar": "missed, with an error in a change of 2.7% among films, against a bar of 2% and 22% for predicting no change", "least_change_taken_as_resolved": "4%"}, "mean coordination number": {"bar": "missed, with an error in a change of 13% (15% among films), against a bar of 10% and 69% for predicting no change", "least_change_taken_as_resolved": "17%"}}}, "density_g_per_cm3": {"mean": 2.791, "standard_error": 0.077, "cells": 6}, "youngs_modulus_gpa": {"mean": 62.894, "standard_error": 3.624, "cells": 6}, "refractive_index": {"mean": 1.538, "standard_error": 0.019, "cells": 4}, "static_dielectric_constant": {"mean": 5.181, "standard_error": 0.393, "cells": 4}, "tauc_gap_ev": {"mean": 5.137, "standard_error": 0.101, "cells": 4}, "mean_coordination": {"mean": 3.922, "standard_error": 0.023, "cells": 6}, "mean_bond_length_angstrom": {"mean": 1.699, "standard_error": 0.006, "cells": 6}, "formation_energy_ev_per_atom": {"mean": -2.607, "standard_error": 0.006, "cells": 6}, "reuss_lower_bound_on_youngs_modulus_gpa": 55.376, "neighbours": {"B": {"O": {"number": 3.088, "median_distance_angstrom": 1.375}}, "O": {"B": {"number": 0.274, "median_distance_angstrom": 1.375}, "Si": {"number": 1.423, "median_distance_angstrom": 1.621}, "Zn": {"number": 0.658, "median_distance_angstrom": 2.003}}, "Si": {"O": {"number": 4.007, "median_distance_angstrom": 1.621}}, "Zn": {"O": {"number": 4.2, "median_distance_angstrom": 2.003}}}, "spectrum": {"note": "Near and below the gap it includes the defect states that so fast a quench leaves.", "photon_energy_ev": [4.1, 4.6, 5.1, 5.6, 6.1, 6.6, 7.1, 7.6, 8.1], "epsilon_2": [0.0, 0.0, 0.004, 0.037, 0.106, 0.197, 0.274, 0.392, 0.5]}, "notes_on_the_results": {"remarks": ["HSE06's highest filled and lowest empty levels at Γ, which may be a defect's, lie 5.07, 5.34, 5.49, 4.99 eV apart in the cells. It puts the six levels on each side of the gap 1.31 eV further apart, on average, than r²SCAN does.", "Tauc's line is fitted to the cells' mean r²SCAN spectrum of independent electrons, raised by that much, where α is 30,000 to 200,000 cm⁻¹. α first reaches 10,000 cm⁻¹ at 5.75 eV and 100,000 cm⁻¹ at 7.80 eV.", "The cells' own indices are 1.592, 1.527, 1.525, 1.508, and those cells' mean density is 2.731 g/cm³."]}, "run_times": ["melt and quench on the learned potential PET-MAD-S 1.6 (with VASP's single points, to correct its pressure), 6 runs (96 to 104 atoms): 7,016 to 9,313 s each on 4 vCPUs (AMD EPYC).", "r²SCAN+rVV10 relaxation in VASP, 6 runs (96 to 104 atoms): 486 to 4,423 s each on 16 vCPUs (AMD EPYC, Intel Xeon).", "r²SCAN response to a field in VASP, 4 runs (101 to 104 atoms): 1,166 to 2,249 s each on 16 vCPUs (AMD EPYC, Intel Xeon).", "r²SCAN+rVV10 force constants in VASP, 4 runs (101 to 104 atoms): 1,259 to 1,963 s each on 16 vCPUs (AMD EPYC).", "r²SCAN+rVV10 elastic constants in VASP, 6 runs (96 to 104 atoms): 2,059 to 3,776 s each on 16 vCPUs (AMD EPYC).", "HSE06 levels in VASP, 4 runs (101 to 104 atoms): 209 to 263 s each on 16 vCPUs (AMD EPYC).", "r²SCAN optical spectrum in VASP, 4 runs (101 to 104 atoms): 690 to 1,043 s each on 16 vCPUs (AMD EPYC, Intel Xeon).", "r²SCAN response to a field in VASP (again, by damped steps, as the Born charges had missed their sum rule), 2 runs (104 atoms): 3,146 to 3,441 s each on 16 vCPUs (AMD EPYC)."]}